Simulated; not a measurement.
{"formula": "Tl3PO3S", "space_group": "P6_3", "property": "spin–orbit splittings at the band edges", "method": {"name": "r²SCAN with spin–orbit coupling", "program": "dft", "known_error": "In our tests on 11 semiconductors with no atom heavier than tellurium, r²SCAN's split-off energies were typically 5% under the measured ones (in Carrier and Wei, arXiv:cond-mat/0403409), while its gaps are usually too narrow, and its spin splittings have had only one test against measurement (Sakano et al., arXiv:1205.3005)."}, "notes": ["The bands, and so the gap, were made self-consistent with spin–orbit coupling, with no atom moved.", "Coordinates of k are in the reciprocal axes of the conventional cell.", "The remaining notes are on the crystal's structure and ground state.", "The gap in r²SCAN+rVV10 is typically 20 to 30% too narrow, by our tests.", "With spin–orbit coupling a gap in r²SCAN+rVV10 is usually too narrow, so it needn't be nearer the real one than the gap without."], "structure": {"cell": {"a": 8.413, "c": 5.664}, "sites": [["Tl", "6c", 0.07, 0.3277, 0], ["P", "2b", "1/3", "2/3", 0.6035], ["O", "6c", 0.1328, 0.5657, 0.6867], ["S", "2b", "1/3", "2/3", 0.2359]], "relaxed_in": "r²SCAN+rVV10", "starting_structure": "a calculated one, made by putting other elements into a structure from the Materials Project or the Crystallography Open Database and relaxing it with the learned potential PET-OMat"}, "values": {"r²SCAN_gap_without_the_coupling_eV": 2.72, "r²SCAN_gap_with_the_coupling_eV": 2.53, "valence_top_at": "near k = (0, 0, 0.27)", "conduction_bottom_at": "near k = (0.02, 0, 0)", "valence_spin_splitting_meV": 29, "conduction_spin_splitting_meV": 7, "conduction_spin_splitting_coefficient_α_eV_Å": 0.19}, "ground_state": {"method": "r²SCAN+rVV10", "program": "dft", "energy_above_hull_meV_per_atom": 44, "magnetic_order": "none"}, "notes_on_the_results": {"notes": ["Without the coupling, neither edge is a threefold level that lies clear of the other bands, so no split-off energy is given.", "Spins at the valence edge: the band's two branches lie 29 meV apart, with their spins along [0 0 1]. The edge is a valley away from the k-points at which time reversal makes them meet, so it has no linear coefficient. Of such points the band comes nearest to the edge at M, 20 meV lower, near which its branches part by 2αk, with α of 0.06 eV Å roughly along [3 −1 0], under 0.05 along [0 0 1], and next to nothing at right angles to both.", "Spins at the conduction edge: the band's two branches lie 6.9 meV apart. The edge lies 0.018 Å⁻¹ from Γ, where time reversal makes them meet, and 1.5 meV lower than the band there. Near Γ they part by 2αk, with a linear coefficient α of 0.19 eV Å across [0 0 1] and 0.12 along it. The spins mix Rashba's pattern with a radial one. Their component along any one axis makes up at most 43% of their squared length, with each direction of k weighted by its splitting squared. Rashba's pattern makes up 24% of the spins' squared length, with the same weights."]}, "run_times": {"this_property": ["r²SCAN single point, 2 runs (16 atoms): 7 s (36 k-points) and 10 s (175 k-points) on 4 vCPUs (AMD EPYC).", "r²SCAN single point with band energies (16 atoms, 36 k-points, bands at 54 k-points): 5 s on 16 vCPUs (AMD EPYC).", "r²SCAN single point with band energies, 2 runs (16 atoms, 36 k-points): 7 s (bands at 6 k-points) and 13 s (bands at 30 k-points) on 4 vCPUs (AMD EPYC).", "r²SCAN+SOC single point with band energies (16 atoms, 36 k-points, with a search for the band edges over many further k-points): 42 s on 16 vCPUs (Intel Xeon).", "Together these used 15 vCPU-minutes."]}}